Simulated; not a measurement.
{"formula": "SrAgAu4", "space_group": "F-43m", "property": "electric field gradients and quadrupole couplings", "method": {"name": "r²SCAN", "program": "dft", "known_error": "These runs use's own PAW data, which differ from the ground state's."}, "notes": ["The gradients are for atoms at rest. Vzz is the tensor's principal value of largest size. A coupling is the size of eQVzz/h, for the isotope's tabulated quadrupole moment Q (Stone, IAEA, INDC(NDS)-0833, 2021).", "Spin–orbit coupling is left out, which can move the gradients at and beside Au. In our tests it moved some heavy elements' by next to nothing, and Bi's in Bi₂Se₃ by over half."], "values": {"sites": {"Sr": {"Vzz_1e21_V_per_m2": 0.0}, "Ag": {"Vzz_1e21_V_per_m2": 0.0}, "Au": {"Vzz_1e21_V_per_m2": -27.2, "asymmetry": 0.0, "Vzz_axis": "along ⟨111⟩", "isotope": "197Au", "quadrupole_coupling_size_MHz": 359, "highest_NQR_line_MHz": 180}}}, "structure": {"cell": {"a": 7.907}, "sites": [["Sr", "4a", 0, 0, 0], ["Ag", "4c", 0.25, 0.25, 0.25], ["Au", "16e", 0.6244, 0.6244, 0.6244]], "relaxed_in": "r²SCAN", "starting_structure": "a calculated one from the Alexandria database"}, "ground_state": {"method": "r²SCAN", "program": "dft", "energy_above_hull_meV_per_atom": 21, "magnetic_order": "none"}, "notes_on_the_results": {"notes": ["Among the atoms of Au, Vzz lies along 4 different directions.", "By Löwdin's projections in the DFT code, Au's d orbitals hold 9.71 electrons, and dxy + dx²−y² − (dxz + dyz)/2 − dz² is +0.04, with z along the axis of Vzz. These counts move charge from anions to cations, so they compare only between sites with like neighbours, and to about 0.03 electron. A positive imbalance makes Vzz more positive, but uneven p orbitals, which aren't counted, often outweigh it.", "The gradient at Au is less sure than the known error says. Those of linear gold(I) were 11 to 38% too small, and those of square-planar gold(III) up to 1.9 mm/s off, most of all where the measured one is near zero."]}, "run_times": {"this_property": ["r²SCAN single point with electric field gradients (6 atoms, 15×15×15 k-mesh): 55 s on 4 vCPUs (Intel Xeon).", "r²SCAN single point with electric field gradients on a coarser k-mesh as a check (6 atoms, 12×12×12 k-mesh): 66 s on 4 vCPUs (Intel Xeon).", "r²SCAN single point (6 atoms, 9×9×9 k-mesh): 13 s on 4 vCPUs (AMD EPYC).", "Together these used 8.9 vCPU-minutes."]}}